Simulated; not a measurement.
{"formula": "NaIn3Cl4", "space_group": "Pmn2_1", "property": "relaxed structure and formation energy", "method": {"name": "r²SCAN+rVV10", "program": "dft"}, "notes": ["The hull is built from a list of measured and predicted phases of these elements, in the same method. Most of those were relaxed by a learned potential and then loosely by DFT, which in a few left the potential's cell as it was.", "A label such as In1 counts that element's sites, in the structure's order.", "The formation energy is relative to bcc Na, fcc In and Cl₂ molecules.", "Our list of phases has no other structure of this formula, so none was compared.", "The gap of a halide in r²SCAN+rVV10 is typically 25 to 35% too narrow, by our tests."], "caution": "Some of these results are doubtful; see the notes after them.", "values": {"formation_energy_eV_per_atom": -1.188, "energy_above_hull_meV_per_atom": 107, "cohesive_energy_eV_per_atom": 2.98, "band_gap_eV": 1.81, "gap_is_direct": true, "least_direct_gap_eV": 1.81, "density_g_per_cm3": 3.46, "volume_Å3_per_atom": 30.52, "magnetic_order": "none", "dimensions_of_bonding": 3, "is_polar": true, "nearest_neighbours_Å": {"Na–Cl": 2.67, "In–Cl": 2.69}, "neighbours": {"Na": "5 Cl (4 at 2.67 to 2.84 and 1 at 3.47 Å)", "In1": "3 Cl (1 at 2.69 and 2 at 2.94 Å) and 2 In at 3.53 Å [InCl₃, with angles of 82 and 84°; 1 more Cl at 3.49 Å]", "In2": "5 Cl at 2.78 to 3.40 Å and 2 In at 3.33 and 3.53 Å", "Cl1": "2 In at 2.78 Å and 2 Na at 2.84 and 3.47 Å", "Cl2": "1 Na at 2.67 Å and 3 In (1 at 2.69 and 2 at 3.26 Å)", "Cl3": "1 Na at 2.70 Å and 3 In (1 at 2.90, 1 at 2.94 and 1 at 2.99 Å)"}, "shortest_distances_of_other_pairs_Å": {"Na–In": 3.92}, "lowest_mixture_of_other_formulas": [{"formula": "In7Cl9", "space_group": "Pa-3", "share_of_atoms": 0.667, "formation_energy_eV_per_atom": -1.137, "structure_is_from": "the Materials Project"}, {"formula": "NaCl", "space_group": "Fm-3m", "share_of_atoms": 0.25, "formation_energy_eV_per_atom": -2.147, "structure_is_from": "the Materials Project"}, {"formula": "In", "share_of_atoms": 0.083}], "energy_above_that_mixture_meV_per_atom": 107}, "structure": {"cell": {"a": 8.767, "b": 8.903, "c": 6.257}, "sites": [["Na", "2a", 0, 0.2244, 0], ["In", "2a", 0, 0.8788, 0.6114], ["In", "4b", 0.19, 0.6726, 1.0129], ["Cl", "2a", 0, 0.2687, 0.5509], ["Cl", "2a", 0, 0.9589, 0.197], ["Cl", "4b", 0.2206, 0.6505, 0.4729]], "relaxed_in": "r²SCAN+rVV10", "before_relaxation": {"source": "a calculated one from the Alexandria database", "space_group": "Pmn2_1", "cell": {"a": 8.956, "b": 9.768, "c": 6.294}, "sites": [["Na", "2a", 0, 0.2084, 0], ["In", "2a", 0, 0.8945, 0.4947], ["In", "4b", 0.2, 0.6513, 0.9678], ["Cl", "2a", 0, 0.2421, 0.4566], ["Cl", "2a", 0, 0.9338, 0.0466], ["Cl", "4b", 0.233, 0.6658, 0.443]]}}, "notes_on_the_results": {"notes": ["DFT reaches this structure both by itself and after a learned potential has taken the relaxation's first steps. No distortion of lower symmetry was looked for, except any that an order of spins or orbitals brings, so the crystal may be unstable against one.", "The crystal's relaxation moved far from the starting structure.", "Through its 5 Cl, Na shares edges with 4 In, and corners with 2 Na (Na–Cl–Na 165°) and 7 In. Through its 3 Cl, In1 shares edges with 2 In, and corners with 3 Na and 4 In (In–Cl–In 67 to 144°). Through its 5 Cl, In2 shares edges with 2 Na and 3 In, and corners with 2 Na and 6 In (In–Cl–In 62 to 168°).", "No moments survive from a start with parallel spins.", "The band gap is direct, at a point near k = (0, 0, 0.48). Here k is in the reciprocal axes of the conventional cell."], "on_the_method": {"known_error": "On compounds with a large volume per atom in our tests, it missed measured formation enthalpies by 0.06 eV per atom and volumes by 1.7% on average. Its competing phases and elements may have used any of our builds. Put on one zero, their energies agreed within 0.13 meV per atom in nine of ten, but about one magnetic run in fifty ended in another state."}}, "run_times": {"relaxation_and_ground_state": ["The learned potential PET-MAD, first guess at the structure, which DFT may not use (16 atoms): 13 s on 4 vCPUs (AMD EPYC).", "r²SCAN+rVV10 single point, 2 runs (16 atoms, 24 k-points, spin-polarised): 34 to 36 s each on 4 vCPUs (Intel Xeon).", "r²SCAN+rVV10 relaxation, 3 runs (16 atoms): from 6 s (16 k-points, 2 steps) to 35 s (24 k-points, 12 steps) on 16 vCPUs (Intel Xeon), summing to 60 s.", "r²SCAN+rVV10 relaxation (16 atoms, 12 k-points, 12 steps): 48 s on 4 vCPUs (Intel Xeon).", "r²SCAN+rVV10 single point with band energies, 3 runs (16 atoms, 24 k-points): from 12 s (bands at 26 k-points) to 25 s (bands at 57 k-points) on 16 vCPUs (Intel Xeon), summing to 49 s.", "Together these used 38 vCPU-minutes."]}}